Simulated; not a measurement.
{"film": "hydrogenated amorphous silicon carbide (SiC:H) with 42% H", "gas": "H₂", "method": "Plane-wave PAW DFT in VASP 6.6.1, at Γ, in fixed periodic cells with one neutral molecule or atom of the gas. The learned potential PET-MAD-S 1.6, with D3, proposed the sites and paths, and chose the optimiser's steps. Any structure here was then relaxed on r²SCAN+rVV10's own forces, with a cutoff of 400 eV and VASP's standard PAW datasets for most non-metals. Those settings also gave the vibrations, and leave multiple bonds such as N₂'s about 1% too long. Energies are single points at those structures, with more accurate datasets and a cutoff of 600 eV, in r²SCAN+rVV10, rev-vdW-DF2, PBE0-D3(BJ) and r²SCAN. The last lacks long-range dispersion, and any of them may prefer another site or path than the first's. Spin is assumed to be absent. Energies have no zero-point or thermal term, unless they say so.", "cells": "The film is modelled by 5 periodic cells, with no surface, which were chosen from 12 for a low energy and a wide gap. Each was built from chosen groups, with no dangling bond, by Wooten, Winer and Weaire's bond switching on our own rough springs, at a chosen 1.95 g/cm³, so its chemistry is assumed, and a deposited film has more defects. The learned potential PET-MAD-S 1.6 then relaxed each, with or without a brief anneal, and kept whichever of 70 or more local disturbances lowered it, and r²SCAN+rVV10 relaxed it to zero stress. This case tried 5 of them, with their atoms relaxed again in VASP.", "check_against_measurements": "This case has no verdict of its own. r²SCAN+rVV10's medians, with zero-point energy, were compared with measurements by marks that were set beforehand. For He, Ne, H₂, O₂, Ar and N₂ in plain, melt-quenched amorphous SiO₂ they're 0.07 eV from silica glass's heats of solution on average, and five bind too strongly. That passes the mark of 0.1 eV, but is 64% of their mean size, so it shows little more than that they're small. SiO₂ of ordinary density that was built by bond switching does the same.", "known_errors": "These are in r²SCAN+rVV10, with percentages of the values' mean size. A case's cells scatter by 0.12 eV (33%) on average, as a standard deviation, so a median of five is itself rough. In cells of 22 films, nearly all of light elements, eight k-points, relaxing at the final settings, or single points in a second code (our DFT code) each moved the value by at most 0.006 eV (under 2%) on average, as did eight copies of the cell with one molecule, in the learned potential. A harder search from another seed found a site more than 0.05 eV lower in 1 of 30 cells, by 0.38 eV (57% of that one).", "film_alone": {"atoms_in_a_cell": {"Si": 40, "C": 44, "H": 60}, "density_g_per_cm3": 1.96, "median_gap_at_Γ_eV": {"r²SCAN+rVV10": 3.07, "rev-vdW-DF2": 2.79, "PBE0-D3(BJ)": 4.47, "r²SCAN": 3.1}}, "definitions": "A cell's energy of solution is that of moving one molecule or atom from the vacuum to the lowest site found in that cell, and is negative where it binds. The gas has to stay whole, with no new covalent bond, though it may bind to a metal's ion, and H₂O, NH₃, HF and H₂ to any cation. The potential relaxed it from dozens of starts in each cell, and r²SCAN+rVV10 from the lowest few of those. A real film also has rare sites that cells so small lack, which could hold the first of a gas more tightly. The gas's vibrations are harmonic, with the film held. One whose force constant is negative or under 0.05 eV/Å² is listed as soft, and is raised to that wherever it's used. The film's strain energy is that of its atoms as they stand, with the gas taken away, minus the relaxed film's. Two of the film's atoms count as bonded up to 0.33 Å beyond their covalent radii's sum, but not a metal to a metal, Si or Ge, nor two cations that only share an edge. A bond is listed as broken or made only if their distance also changes by more than 0.5 Å.", "cells_with_a_value": 5, "free_gas_in_r²SCAN+rVV10": {"bonds_Å": [0.742], "wavenumbers_per_cm": [4400]}, "median_energy_of_solution_eV": {"r²SCAN+rVV10": -0.11, "rev-vdW-DF2": -0.11, "PBE0-D3(BJ)": -0.13, "r²SCAN": 0.0}, "methods_with_dispersion_agree": {"on_the_sign": true, "spread_eV": 0.02, "as_a_percent_of_r²SCAN+rVV10's": 18}, "r²SCAN+rVV10's_median_with_the_gas's_zero-point_energy_eV": -0.04, "by_cell": {"cell 1": {"energy_above_the_free_gas_eV": {"r²SCAN+rVV10": -0.11, "rev-vdW-DF2": -0.11, "PBE0-D3(BJ)": -0.14, "r²SCAN": 0.0}, "r²SCAN+rVV10": {"zero-point_energy_above_the_free_gas's_eV": 0.07, "gas's_wavenumbers_per_cm": ["soft", 170, 230, 280, 410, 4320], "gas's_bonds_Å": [0.748], "nearest_contacts_Å": "H···H 2.07, H···H 2.36, H···H 2.56, H···H 2.63, H···H 2.70, H···H 2.75", "gas's_Bader_charge": -0.01, "from_its_centre_to_the_untouched_film's_nearest_atom_Å": 2.3, "film's_largest_move_Å": "H 0.06", "film's_strain_energy_eV": 0.01, "film's_bonds_changed": "none", "gas's_atoms_from_its_centre_Å": "H -0.25 -0.06 0.27; H 0.25 0.06 -0.27", "film's_atoms_within_4_Å_of_that_centre": "H 0.30 0.92 -2.16; H 0.05 -2.34 0.83; H 0.08 2.67 0.05; H 0.02 1.69 2.11; H 1.82 1.42 1.53; H -0.46 -2.07 -2.09; H -2.01 1.04 -1.95; H -1.47 2.51 -0.70; H 2.56 -1.46 0.55; H 2.45 -0.29 -1.79; C -0.90 -2.77 1.18; C -2.62 -0.30 1.73; C -0.52 3.05 -0.80; Si -1.40 -1.46 2.49; H 2.99 1.03 -0.73; H 0.98 -1.20 -3.02; Si 0.31 2.38 -2.43; C 0.17 -0.84 3.32; Si 2.00 -0.67 2.82; C -0.73 1.88 2.89; C 2.51 1.05 2.30; Si -2.41 1.48 2.20; H 1.82 -3.09 -0.24; C 3.24 0.46 -1.63; C 2.79 -1.77 1.57; Si -1.79 -3.23 -0.46; C -0.74 -3.13 -1.97; C -3.13 -1.91 -1.03; C -2.37 0.70 -2.93; H -2.85 2.35 1.09; Si -3.75 -0.98 0.45"}}, "cell 2": {"energy_above_the_free_gas_eV": {"r²SCAN+rVV10": -0.03, "rev-vdW-DF2": -0.01, "PBE0-D3(BJ)": -0.06, "r²SCAN": 0.08}, "r²SCAN+rVV10": {"zero-point_energy_above_the_free_gas's_eV": 0.09, "gas's_wavenumbers_per_cm": [190, 210, 320, 370, 420, 4340], "gas's_bonds_Å": [0.747], "nearest_contacts_Å": "H···H 2.08, H···H 2.14, H···H 2.18, H···H 2.51, H···H 2.55, H···H 2.55", "gas's_Bader_charge": -0.01, "from_its_centre_to_the_untouched_film's_nearest_atom_Å": 2.15, "film's_largest_move_Å": "H 0.09", "film's_strain_energy_eV": 0.01, "film's_bonds_changed": "none", "gas's_atoms_from_its_centre_Å": "H 0.25 -0.27 -0.05; H -0.25 0.27 0.05", "film's_atoms_within_4_Å_of_that_centre": "H -2.00 -0.85 -0.04; H 2.21 -0.92 -0.62; H -0.87 2.36 0.11; H 1.15 -0.17 2.33; H -1.01 -2.08 -1.27; H -0.44 1.46 -2.20; H 0.07 1.04 2.51; H 0.30 -1.57 -2.33; H -2.02 1.33 -1.47; H 1.58 2.15 -1.35; Si 0.36 2.89 0.75; C -0.77 -1.84 -2.30; C 1.90 -0.94 2.20; C -1.50 1.26 -2.43; Si 2.95 -0.80 0.67; H 1.37 -1.89 2.12; H 1.23 -2.93 -0.23; C 0.57 2.01 2.45; C -3.02 -1.21 0.08; H 1.46 0.37 -3.00; C 1.73 2.92 -0.59; Si -1.69 -0.45 -3.18; H -1.36 -2.21 2.73; H -2.43 0.76 2.95; H -0.84 -0.68 3.76"}}, "cell 3": {"energy_above_the_free_gas_eV": {"r²SCAN+rVV10": -0.11, "rev-vdW-DF2": -0.12, "PBE0-D3(BJ)": -0.13, "r²SCAN": -0.02}, "r²SCAN+rVV10": {"zero-point_energy_above_the_free_gas's_eV": 0.06, "gas's_wavenumbers_per_cm": ["soft", 120, 160, 230, 300, 4350], "gas's_bonds_Å": [0.747], "nearest_contacts_Å": "H···H 2.32, H···H 2.49, H···H 2.60, H···H 2.68, H···H 2.71, H···H 2.79", "gas's_Bader_charge": 0.0, "from_its_centre_to_the_untouched_film's_nearest_atom_Å": 2.37, "film's_largest_move_Å": "H 0.03", "film's_strain_energy_eV": 0.0, "film's_bonds_changed": "none", "gas's_atoms_from_its_centre_Å": "H 0.21 -0.08 0.30; H -0.21 0.08 -0.30", "film's_atoms_within_4_Å_of_that_centre": "H 0.46 2.29 -0.55; H 0.66 -2.29 -0.76; H -1.49 -2.17 0.36; H 2.54 1.20 -0.70; H 0.38 -1.47 2.50; H -2.17 -1.63 -1.28; H 2.13 0.31 2.17; H 0.20 -0.97 -2.95; H -0.04 2.98 0.94; H -1.89 2.28 -1.16; C 0.27 3.26 -0.08; H -2.24 -0.25 -2.37; H -1.52 0.54 2.96; H 2.24 -2.43 0.72; C 1.27 -2.91 -1.44; H 0.22 2.47 -2.46; C -2.66 -1.24 -2.18; C 3.48 1.16 -0.13; H 2.30 -2.60 -1.30; Si 3.17 1.26 1.70; H 1.42 2.72 2.28; H -3.79 0.56 -0.26; H 1.75 1.74 -2.94; H -2.21 -2.09 2.46; Si 0.87 -2.87 2.62"}}, "cell 4": {"energy_above_the_free_gas_eV": {"r²SCAN+rVV10": -0.14, "rev-vdW-DF2": -0.17, "PBE0-D3(BJ)": -0.16, "r²SCAN": -0.05}, "r²SCAN+rVV10": {"zero-point_energy_above_the_free_gas's_eV": 0.04, "gas's_wavenumbers_per_cm": ["soft", "soft", 120, 150, 170, 4340], "gas's_bonds_Å": [0.747], "nearest_contacts_Å": "H···H 2.60, H···H 2.66, H···H 2.81, H···H 2.87, H···H 2.87, H···H 2.87", "gas's_Bader_charge": 0.0, "from_its_centre_to_the_untouched_film's_nearest_atom_Å": 2.74, "film's_largest_move_Å": "H 0.05", "film's_strain_energy_eV": 0.0, "film's_bonds_changed": "none", "gas's_atoms_from_its_centre_Å": "H -0.17 0.23 -0.24; H 0.17 -0.23 0.24", "film's_atoms_within_4_Å_of_that_centre": "H -1.32 -1.21 -2.08; H -1.94 -2.16 0.01; H 2.86 -0.66 -0.67; H 2.05 -1.78 1.31; H 1.38 2.70 -0.53; H 0.32 2.33 -2.04; H -0.73 -2.24 2.09; H -1.90 2.41 0.73; H 0.26 1.03 -3.20; H 2.95 0.54 1.58; H -2.25 1.18 -2.37; H 0.00 -3.48 -0.28; H 0.39 0.64 3.49; H 2.07 0.09 -2.94; H 0.17 -0.68 -3.59; H 2.95 1.76 -1.29; C 0.08 2.11 -3.09; C -2.02 -1.77 -2.70; C -0.07 -2.69 2.84; H 1.19 3.11 2.11; C -2.54 -3.04 -0.27"}}, "cell 5": {"energy_above_the_free_gas_eV": {"r²SCAN+rVV10": -0.08, "rev-vdW-DF2": -0.08, "PBE0-D3(BJ)": -0.12, "r²SCAN": 0.01}, "r²SCAN+rVV10": {"zero-point_energy_above_the_free_gas's_eV": 0.08, "gas's_wavenumbers_per_cm": [130, 200, 260, 300, 410, 4330], "gas's_bonds_Å": [0.748], "nearest_contacts_Å": "H···H 2.11, H···H 2.43, H···H 2.46, H···H 2.50, H···C 2.60, H···H 2.68", "gas's_Bader_charge": -0.01, "from_its_centre_to_the_untouched_film's_nearest_atom_Å": 2.37, "film's_largest_move_Å": "H 0.06", "film's_strain_energy_eV": 0.0, "film's_bonds_changed": "none", "gas's_atoms_from_its_centre_Å": "H -0.33 0.17 -0.04; H 0.33 -0.17 0.04", "film's_atoms_within_4_Å_of_that_centre": "H 2.41 0.17 0.08; H 1.95 0.42 1.75; H -1.08 -1.77 1.66; H -1.87 2.05 0.31; H -2.56 0.57 1.03; H 0.04 -0.14 -2.96; C -2.66 1.29 0.22; C 2.81 0.22 1.09; Si -0.57 -1.46 -2.61; C -2.27 -1.16 -1.79; H 1.21 2.87 0.93; Si -2.86 0.62 -1.51; H 1.76 -2.30 -1.66; H 2.94 0.98 -1.51; C -1.69 -2.66 1.42; Si -2.52 -2.40 -0.34; C 0.85 -2.66 -2.15; H -1.25 2.11 -2.55; H 1.47 -3.27 0.64; H 0.90 3.48 -0.69; H -2.66 -0.21 2.86; C 1.54 3.60 0.18"}}}, "run_times": ["r²SCAN+rVV10 relaxation and vibrations of the free gas, in VASP (2 atoms): 198 s on 16 vCPUs (AMD EPYC).", "single points in r²SCAN+rVV10, then rev-vdW-DF2, then r²SCAN, then PBE0-D3(BJ), in VASP, 16 runs (2 to 146 atoms): 162 to 1,477 s each on 16 vCPUs (AMD EPYC, Intel Xeon).", "r²SCAN+rVV10 relaxation of the film alone, in VASP, 7 runs (144 atoms): 171 to 339 s each on 16 vCPUs (AMD EPYC, Intel Xeon).", "the search for sites and paths with the learned potential PET-MAD-S 1.6, 5 runs (146 atoms): 4,855 to 8,481 s each on 16 vCPUs (AMD EPYC).", "r²SCAN+rVV10 relaxation of the gas at a site, in VASP, 20 runs (146 atoms): 142 to 472 s each on 16 vCPUs (AMD EPYC, Intel Xeon).", "r²SCAN+rVV10 search for the saddle at a top, in VASP, 17 runs (146 atoms): 294 to 1,208 s each on 16 vCPUs (AMD EPYC, Intel Xeon).", "r²SCAN+rVV10 relaxations from both sides of the highest top, in VASP, 5 runs (146 atoms): 712 to 2,166 s each on 16 vCPUs (AMD EPYC, Intel Xeon).", "single points in r²SCAN+rVV10, in VASP, 10 runs (144 atoms): 165 to 289 s each on 16 vCPUs (AMD EPYC, Intel Xeon).", "r²SCAN+rVV10 vibrations of the gas in the held film, in VASP, 10 runs (146 atoms): 392 to 896 s each on 16 vCPUs (AMD EPYC, Intel Xeon)."]}